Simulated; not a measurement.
{"formula": "La4AgIn3", "space_group": "P4/mmm", "property": "relaxed structure and formation energy", "method": {"name": "r²SCAN", "program": "dft", "known_error": "On alloys and other crystals with few anions or none in our tests, it missed measured formation enthalpies by 0.05 eV per atom and volumes by 1.5% on average. Its competing phases and elements may have used any of our builds. Put on one zero, their energies agreed within 0.13 meV per atom in nine of ten, but about one magnetic run in fifty ended in another state."}, "notes": ["The hull is built from a list of measured and predicted phases of these elements, in the same method. Most of those were relaxed by a learned potential and then loosely by DFT, which in a few left the potential's cell as it was.", "In our tests the cohesive energies of 22 transition metals missed by 0.4 eV per atom on average, and a compound carries its elements' errors in proportion.", "The states at the Fermi level are averaged over about 0.1 eV.", "A label such as La1 counts that element's sites, in the structure's order.", "The formation energy is relative to double hcp La, fcc Ag and tetragonal In.", "Our list of phases has no other structure of this formula, so none was compared."], "caution": "Some of these results are doubtful; see the notes after them.", "values": {"formation_energy_eV_per_atom": -0.545, "energy_above_hull_meV_per_atom": 21, "cohesive_energy_eV_per_atom": 3.77, "band_gap_eV": 0.0, "states_at_fermi_level_per_eV_per_atom": 0.71, "unenhanced_sommerfeld_coefficient_mJ_per_K2_per_mol_of_atoms": 1.68, "density_g_per_cm3": 6.96, "volume_Å3_per_atom": 30.08, "magnetic_order": "ferrimagnetic", "kind_of_order_is_decided_in_this_method": false, "net_moment_μB_per_formula_unit": 0.07, "dimensions_of_bonding": 3, "is_polar": false, "nearest_neighbours_Å": {"La–Ag": 3.31, "La–In": 3.4}, "neighbours": {"La1": "4 Ag at 3.31 Å, 4 In at 3.40 Å and 5 La (4 at 3.75 and 1 at 3.97 Å)", "La2": "8 In (4 at 3.45 and 4 at 3.47 Å) and 4 La at 3.75 Å [cuboctahedron]", "Ag": "8 La at 3.31 Å and 4 Ag at 3.75 Å", "In1": "8 La at 3.45 Å", "In2": "8 La (4 at 3.40 and 4 at 3.47 Å)"}, "shortest_distances_of_other_pairs_Å": {"In–In": 3.75}, "lowest_mixture_of_other_formulas": [{"formula": "LaIn", "space_group": "I4/mmm", "share_of_atoms": 0.438, "formation_energy_eV_per_atom": -0.66, "structure_is_from": "our own calculations"}, {"formula": "La2Ag2In", "space_group": "Cmmm", "share_of_atoms": 0.312, "formation_energy_eV_per_atom": -0.447, "structure_is_by_analogy": true}, {"formula": "La5In3", "space_group": "I4/mcm", "share_of_atoms": 0.25, "formation_energy_eV_per_atom": -0.547, "structure_is_by_analogy": true}], "energy_above_that_mixture_meV_per_atom": 21}, "structure": {"cell": {"a": 3.754, "c": 17.074}, "sites": [["La", "2g", 0, 0, 0.1163], ["La", "2g", 0, 0, 0.3714], ["Ag", "1c", 0.5, 0.5, 0], ["In", "1d", 0.5, 0.5, 0.5], ["In", "2h", 0.5, 0.5, 0.2407]], "relaxed_in": "r²SCAN", "before_relaxation": {"source": "a calculated one from the Alexandria database", "space_group": "P4/mmm", "cell": {"a": 3.762, "c": 17.012}, "sites": [["La", "2g", 0, 0, 0.1169], ["La", "2g", 0, 0, 0.3718], ["Ag", "1c", 0.5, 0.5, 0], ["In", "1d", 0.5, 0.5, 0.5], ["In", "2h", 0.5, 0.5, 0.2416]]}}, "notes_on_the_results": {"notes": ["DFT reaches this structure both by itself and after a learned potential has taken the relaxation's first steps. No distortion of lower symmetry was looked for, except any that an order of spins or orbitals brings, so the crystal may be unstable against one.", "The magnetic order is undecided, since the lowest states are too close to rank with confidence. DFT often gives a metal weak moments that the real one lacks, so this one's may not be real."]}, "run_times": {"relaxation_and_ground_state": ["The learned potential PET-MAD, first guess at the structure, which DFT may not use (8 atoms): 14 s on 4 vCPUs (AMD EPYC).", "r²SCAN single point, 10 runs (8 atoms): from 13 s (196 k-points, light settings) to 43 s (196 k-points, spin-polarised, light settings) on 4 vCPUs (AMD EPYC), summing to 3.8 min.", "r²SCAN single point, 3 runs (spin-polarised): from 21 s to 49 s (both of those: 16 atoms, 100 k-points, light settings) on 16 vCPUs (AMD EPYC), summing to 98 s.", "r²SCAN relaxation, 2 runs (8 atoms, spin-polarised): 28 s (507 k-points, 4 steps) and 30 s (200 k-points, 8 steps) on 16 vCPUs (AMD EPYC).", "r²SCAN relaxation (8 atoms, 64 k-points, spin-polarised, 3 steps): 27 s on 4 vCPUs (AMD EPYC).", "r²SCAN single point with band energies (8 atoms, 507 k-points, bands at 124 k-points, spin-polarised): 27 s on 16 vCPUs (AMD EPYC).", "Together these used 67 vCPU-minutes."]}}